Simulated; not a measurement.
{"material": "amorphous SiO₂/largely crystalline HfO₂ with an oxide layer of 75% Y and 25% Mo", "family": "dipole layers between amorphous silica and largely crystalline hafnia", "design": {"dopant": "Y", "codopant": "Mo", "share": 25}, "added_cations_1e14_per_cm2": {"Mo": 1.81, "Y": 5.44}, "method": "Learned potentials made this structure. NEP89 quenched the two films, and PET-MAD relaxed them, and then, with every mass set to 25 u, melted the middle of the stack at 5000 K, held it at 3200 K for 4.5 ps, cooled it to 1400 K in 9 ps and then to 100 K, and relaxed it. r²SCAN at 500 eV (PAW, Γ point, dipole correction) then relaxed it for up to 12 steps, towards 0.12 eV/Å. Atoms tagged 0 stayed where the potentials put them, and those tagged 2 moved as one body. The undoped stacks' and crystalline oxides' values were calculated beforehand in the DFT code, with the same PAW files. A threshold shift is the vacuum step of a blank, which is the same stack with a layer of HfO₂, less this stack's.", "check_against_measurements": "This method missed its check: for six elements, differences between mean shifts were 0.32 V off, where 0.25 was allowed and predicting no change gives 0.44. That supports a large change's direction, and not its size. The other quantities are unchecked. No measured shift was compared for Mo. Measured with Y alone, in other stacks: −0.14 V for 0.1 nm of its oxide, and −0.22 V for 0.7 nm (Zheng et al., IEEE Transactions on Electron Devices, 2022).", "limits": "There is no silicon channel, gate metal or fixed charge, and the layer was put at the interface by hand. The potentials have no explicit long-range electrostatics. PET-MAD's energies favour large dipoles more than r²SCAN's do, so it probably exaggerates differences between layers. The slab's free faces can set its gap. The melt's height is fixed by an assumed volume for each oxide, which the added thickness mostly repeats.", "note": "This is one small glass. Its step scatters from glass to glass by 0.6 to 1.2 V, depending on the layer, so only the mean of many is a prediction. A state's shares are as the DFT code divides it among the atoms, and another division would give other shares.", "zero_of_the_shifts": "The blank only adds HfO₂ to HfO₂, which should shift nothing, yet its vacuum step lies 0.26 ± 0.05 V from that of the stack with no layer, for an unknown cause. So the zero of these shifts is unsure by about that much, and those from the blank were mostly more negative than the measured ones.", "threshold_shift_of_all_cells_V": {"mean": -0.419, "standard_error": 0.08, "cells": 128, "mean_from_the_stack_with_no_layer": -0.154}, "r2SCAN": {"vacuum_step_hafnia_less_silica_eV": -0.914, "slab_gap_eV": 2.757, "highest_filled_state_shares": {"Si": 0.0, "O": 0.95, "Hf": 0.04, "Mo": 0.0, "Y": 0.0}, "lowest_empty_state_shares": {"Si": 0.0, "O": 0.38, "Hf": 0.02, "Mo": 0.57, "Y": 0.02}, "threshold_shift_V": -1.06, "largest_force_left_eV_per_angstrom": 1.112, "dopants": {"Mo": {"effective_coordination_number": 4.13, "oxygen_bond_angstrom": 1.821, "share_of_its_oxygens_on_Si": 0.0, "share_of_its_oxygens_on_Hf": 0.44}, "Y": {"effective_coordination_number": 5.75, "oxygen_bond_angstrom": 2.291, "share_of_its_oxygens_on_Si": 0.19, "share_of_its_oxygens_on_Hf": 0.65}}, "Si_O_Si_bridges": 46, "oxygens_on_one_Si": 4, "O_O_bonds": 0}, "structure_from_the_learned_potentials": {"cell_angstrom": [10.5, 10.5, 30.0], "elements": "Si Si O O O Si O Si Si O O Si O O Si O O O O O O Si O O Si Si Si Si O O O Si O O O O Si O Si O O O O O Si O O O Si O O Si O Si O O Si O O O Si O Si O O O O O Si O Si O O O O Hf O Hf O Hf O O Hf O Hf Hf O O Hf O O O Hf O Hf O Hf O O O Hf O Hf O Hf Hf O Hf O O O O O O O O O O O O Hf O O O O Hf Hf O O Hf O O O Hf Hf Hf O Hf O O Hf O O O O Mo O O O O O Y Mo O O O O O Y O O O Y O Y Y Y", "tags": "01101100010001111011011010111101100111011111110010010011101000001100010021211111222212222112121221111122111221211121212122121212122221222111221111111111111111111111111", "positions_angstrom": [[5.265, 9.789, 6.416], [7.559, 5.749, 9.474], [1.673, 3.878, 13.826], [4.364, 3.748, 6.821], [8.598, 5.138, 10.601], [2.349, 5.376, 13.56], [2.082, 4.79, 7.471], [4.171, 7.804, 8.429], [0.012, 1.104, 7.143], [3.512, 9.974, 12.157], [4.382, 6.175, 8.149], [0.307, 8.926, 6.151], [2.952, 1.602, 7.626], [9.349, 3.632, 14.468], [8.653, 8.799, 11.492], [0.153, 1.73, 13.234], [6.09, 5.612, 12.646], [5.263, 8.869, 7.793], [0.368, 3.701, 11.521], [7.928, 10.29, 11.483], [6.665, 4.502, 8.942], [3.637, 8.505, 11.499], [1.78, 2.927, 9.35], [0.81, 10.486, 6.255], [1.219, 2.814, 12.627], [8.231, 9.89, 6.388], [0.734, 7.307, 12.041], [6.264, 7.005, 11.848], [3.41, 5.216, 12.34], [2.636, 2.048, 12.224], [0.596, 0.721, 8.641], [7.088, 1.197, 11.786], [2.475, 0.84, 16.788], [3.448, 6.298, 5.78], [4.139, 8.991, 5.49], [7.577, 7.853, 12.27], [3.715, 0.956, 11.576], [7.279, 2.294, 10.576], [2.056, 1.378, 8.959], [2.164, 7.932, 11.713], [9.056, 8.352, 9.985], [1.069, 6.364, 13.347], [6.498, 6.729, 10.25], [4.869, 3.617, 13.882], [10.204, 4.833, 10.528], [1.635, 8.79, 17.216], [1.498, 8.148, 5.36], [10.365, 4.466, 8.948], [9.249, 2.095, 14.049], [6.758, 9.815, 5.73], [2.825, 8.132, 7.571], [6.125, 3.244, 9.868], [8.307, 6.558, 8.241], [2.994, 7.885, 5.963], [3.959, 8.287, 9.932], [3.084, 0.776, 10.06], [4.901, 4.486, 12.532], [8.932, 0.849, 6.78], [10.085, 8.456, 12.249], [9.318, 9.075, 5.462], [3.603, 5.219, 7.041], [0.397, 2.699, 7.032], [4.455, 2.186, 7.427], [5.073, 0.924, 6.59], [5.162, 3.764, 11.079], [0.39, 6.266, 10.846], [5.297, 2.321, 8.826], [10.45, 8.149, 7.57], [1.056, 3.74, 8.141], [4.911, 7.819, 12.219], [9.045, 8.014, 8.399], [8.076, 9.159, 7.821], [2.002, 5.717, 24.58], [8.932, 7.151, 20.7], [8.998, 5.716, 24.577], [0.266, 0.843, 20.55], [3.574, 9.39, 15.302], [3.696, 5.975, 20.473], [3.637, 7.413, 18.826], [7.248, 0.73, 20.507], [8.991, 2.907, 24.636], [1.996, 0.466, 24.586], [0.249, 1.758, 24.214], [0.252, 0.504, 22.63], [7.174, 5.586, 17.223], [9.004, 9.596, 23.117], [9.002, 0.468, 24.588], [0.248, 3.231, 22.828], [3.75, 7.006, 24.212], [5.879, 3.653, 17.133], [5.442, 4.604, 20.966], [5.499, 8.156, 24.639], [7.225, 6.055, 20.585], [5.495, 0.466, 24.573], [1.934, 8.596, 19.302], [7.257, 0.499, 22.63], [2.0, 4.344, 23.109], [9.018, 4.678, 20.989], [2.054, 3.629, 16.912], [5.109, 8.906, 17.192], [5.451, 3.346, 19.27], [5.413, 9.855, 20.898], [8.995, 4.342, 23.11], [7.236, 5.753, 22.63], [8.961, 8.632, 19.302], [3.73, 0.824, 20.475], [9.196, 1.254, 15.503], [5.492, 4.346, 23.113], [2.002, 2.908, 24.637], [5.485, 7.142, 20.618], [2.0, 8.158, 24.638], [2.014, 4.618, 20.871], [2.062, 9.889, 20.939], [5.53, 1.888, 20.739], [7.254, 8.477, 22.827], [9.0, 1.816, 20.726], [5.495, 5.714, 24.591], [8.971, 9.828, 20.98], [3.738, 0.497, 22.625], [0.332, 4.669, 18.884], [5.5, 9.588, 23.109], [5.492, 2.906, 24.637], [0.268, 1.99, 18.572], [3.751, 8.473, 22.819], [1.967, 1.94, 20.562], [3.744, 1.757, 24.206], [2.046, 3.389, 18.945], [3.747, 3.221, 22.812], [1.236, 6.356, 16.502], [7.249, 7.006, 24.214], [0.252, 8.477, 22.817], [0.254, 5.754, 22.625], [7.242, 3.226, 22.818], [0.25, 5.957, 20.476], [0.252, 7.01, 24.208], [2.001, 9.594, 23.111], [3.754, 5.75, 22.628], [5.479, 8.63, 19.197], [7.241, 7.226, 18.646], [0.232, 9.954, 19.12], [7.245, 1.76, 24.208], [9.005, 8.156, 24.64], [3.825, 2.182, 18.876], [3.791, 4.681, 18.914], [3.706, 10.024, 18.846], [3.989, 10.4, 16.66], [5.422, 6.066, 16.455], [7.185, 1.991, 18.772], [3.174, 5.767, 14.885], [1.968, 7.138, 20.735], [5.218, 1.102, 16.194], [3.564, 7.306, 16.448], [10.471, 7.681, 16.507], [0.185, 7.408, 18.924], [5.39, 1.102, 11.815], [9.058, 6.391, 16.458], [7.854, 1.722, 13.174], [9.359, 9.038, 17.263], [0.03, 4.448, 16.15], [8.534, 3.874, 17.057], [7.221, 9.79, 19.057], [0.128, 8.466, 15.019], [4.101, 3.974, 15.88], [7.13, 4.729, 19.08], [9.034, 3.374, 19.214], [7.28, 2.072, 16.588], [0.329, 0.328, 17.017]]}, "structure_after_r2SCAN": {"cell_angstrom": [10.5, 10.5, 30.0], "elements": "Si Si O O O Si O Si Si O O Si O O Si O O O O O O Si O O Si Si Si Si O O O Si O O O O Si O Si O O O O O Si O O O Si O O Si O Si O O Si O O O Si O Si O O O O O Si O Si O O O O Hf O Hf O Hf O O Hf O Hf Hf O O Hf O O O Hf O Hf O Hf O O O Hf O Hf O Hf Hf O Hf O O O O O O O O O O O O Hf O O O O Hf Hf O O Hf O O O Hf Hf Hf O Hf O O Hf O O O O Mo O O O O O Y Mo O O O O O Y O O O Y O Y Y Y", "tags": "01101100010001111011011010111101100111011111110010010011101000001100010021211111222212222112121221111122111221211121212122121212122221222111221111111111111111111111111", "positions_angstrom": [[5.265, 9.789, 6.416], [7.564, 5.747, 9.475], [1.73, 3.776, 13.679], [4.364, 3.748, 6.821], [8.608, 5.151, 10.606], [2.304, 5.33, 13.471], [2.082, 4.79, 7.471], [4.171, 7.804, 8.429], [0.012, 1.104, 7.143], [3.521, 9.901, 12.067], [4.382, 6.175, 8.149], [0.307, 8.926, 6.151], [2.952, 1.602, 7.626], [9.184, 4.09, 13.865], [8.679, 8.808, 11.486], [-0.061, 1.856, 13.161], [6.184, 5.598, 12.723], [5.263, 8.869, 7.793], [0.41, 3.735, 11.436], [7.923, 10.287, 11.512], [6.665, 4.502, 8.942], [3.688, 8.409, 11.522], [1.793, 2.926, 9.346], [0.81, 10.486, 6.255], [1.15, 2.759, 12.523], [8.231, 9.89, 6.388], [0.752, 7.28, 11.969], [6.344, 6.972, 11.892], [3.518, 5.172, 12.397], [2.534, 1.908, 12.181], [0.596, 0.721, 8.641], [7.03, 1.188, 11.662], [2.0, 1.465, 15.918], [3.448, 6.298, 5.78], [4.139, 8.991, 5.49], [7.666, 7.821, 12.293], [3.682, 0.889, 11.527], [7.289, 2.211, 10.413], [2.056, 1.378, 8.959], [2.258, 7.782, 11.852], [9.035, 8.369, 9.972], [0.943, 6.214, 13.214], [6.522, 6.715, 10.283], [5.023, 3.565, 14.002], [10.209, 4.871, 10.496], [1.147, 9.572, 16.785], [1.498, 8.148, 5.36], [10.365, 4.466, 8.948], [9.011, 2.503, 13.783], [6.758, 9.815, 5.73], [2.825, 8.132, 7.571], [6.134, 3.243, 9.858], [8.307, 6.558, 8.241], [2.994, 7.885, 5.963], [3.941, 8.214, 9.945], [3.081, 0.729, 10.014], [5.01, 4.445, 12.644], [8.932, 0.849, 6.78], [10.161, 8.47, 12.15], [9.318, 9.075, 5.462], [3.603, 5.219, 7.041], [0.397, 2.699, 7.032], [4.455, 2.186, 7.427], [5.073, 0.924, 6.59], [5.277, 3.749, 11.159], [0.422, 6.311, 10.717], [5.297, 2.321, 8.826], [10.45, 8.149, 7.57], [1.056, 3.74, 8.141], [5.003, 7.813, 12.225], [9.045, 8.014, 8.399], [8.076, 9.159, 7.821], [1.286, 6.455, 24.042], [8.295, 7.89, 20.192], [8.282, 6.455, 24.039], [-0.491, 1.582, 20.048], [2.932, 9.485, 14.778], [3.031, 6.664, 19.968], [3.002, 8.079, 18.429], [6.532, 1.495, 19.919], [8.275, 3.645, 24.098], [1.28, 1.204, 24.048], [-0.467, 2.496, 23.676], [-0.464, 1.243, 22.093], [6.817, 6.557, 16.673], [8.288, 10.334, 22.579], [8.286, 1.206, 24.05], [-0.468, 3.969, 22.29], [3.034, 7.745, 23.674], [4.832, 4.07, 16.632], [4.73, 5.322, 20.396], [4.783, 8.894, 24.102], [6.59, 6.728, 20.027], [4.779, 1.204, 24.035], [1.302, 9.307, 18.864], [6.541, 1.237, 22.092], [1.284, 5.082, 22.571], [8.263, 5.383, 20.408], [1.06, 4.065, 16.504], [4.431, 9.32, 16.785], [4.714, 4.057, 18.634], [4.701, 10.594, 20.398], [8.279, 5.08, 22.573], [6.52, 6.491, 22.092], [8.329, 9.377, 18.775], [3.01, 1.541, 19.929], [8.733, 1.975, 15.312], [4.776, 5.084, 22.575], [1.286, 3.647, 24.099], [4.864, 7.844, 20.127], [1.284, 8.897, 24.1], [1.277, 5.328, 20.353], [1.402, 10.612, 20.442], [4.793, 2.601, 20.111], [6.538, 9.215, 22.29], [8.239, 2.587, 20.185], [4.779, 6.452, 24.053], [8.3, 10.596, 20.434], [3.022, 1.235, 22.087], [-0.444, 5.406, 18.344], [4.784, 10.326, 22.571], [4.776, 3.645, 24.099], [-0.439, 2.708, 18.222], [3.035, 9.211, 22.282], [1.27, 2.657, 20.119], [3.028, 2.495, 23.668], [1.252, 4.099, 18.561], [3.031, 3.959, 22.274], [0.759, 7.072, 16.016], [6.533, 7.744, 23.676], [-0.464, 9.215, 22.28], [-0.462, 6.492, 22.087], [6.526, 3.965, 22.28], [-0.458, 6.689, 19.94], [-0.464, 7.748, 23.67], [1.285, 10.333, 22.573], [3.038, 6.488, 22.09], [4.831, 9.337, 18.787], [6.726, 7.99, 18.179], [-0.383, 10.671, 18.644], [6.529, 2.498, 23.67], [8.289, 8.895, 24.102], [3.002, 2.902, 18.271], [3.001, 5.431, 18.341], [3.033, 10.688, 18.336], [3.305, 10.596, 16.044], [5.218, 6.95, 15.779], [6.481, 2.712, 18.124], [2.881, 5.658, 14.908], [1.276, 7.83, 20.262], [4.646, 1.191, 15.647], [3.141, 7.426, 16.187], [10.066, 8.5, 16.027], [-0.431, 8.138, 18.391], [5.343, 1.077, 11.711], [8.631, 7.211, 15.898], [7.652, 1.94, 12.988], [8.858, 9.772, 16.754], [-0.592, 5.223, 15.614], [7.763, 4.696, 16.328], [6.544, 10.49, 18.556], [-0.26, 9.307, 14.56], [3.016, 3.471, 15.67], [6.378, 5.478, 18.428], [8.247, 4.059, 18.578], [6.391, 2.985, 15.7], [-0.148, 1.152, 16.605]]}, "run_times": ["melt and quench of 2 cells with the learned potential PET-MAD, 64 runs (167 atoms): 3,238 to 5,527 s each on 4 vCPUs (AMD EPYC, Intel Xeon).", "r²SCAN relaxation, 128 runs (167 atoms): 131 to 953 s each on 16 vCPUs (AMD EPYC, Intel Xeon).", "HSE06 single point, 4 runs (167 atoms): 482 to 805 s each on 16 vCPUs (AMD EPYC, Intel Xeon)."]}